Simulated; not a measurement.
{"formula": "Rh8Pt2Sn", "space_group": "C2/m", "property": "electric field gradients and quadrupole couplings", "method": {"name": "r²SCAN", "program": "dft", "known_error": "These runs use's own PAW data, which differ from the ground state's."}, "notes": ["The gradients are for atoms at rest. Vzz is the tensor's principal value of largest size. A site's number counts its element's sites in the structure's order.", "Spin–orbit coupling is left out, which can move the gradients at and beside Pt and Sn. In our tests it moved some heavy elements' by next to nothing, and Bi's in Bi₂Se₃ by over half.", "We haven't compared a gradient at Pt with measurement, so the known error doesn't cover it."], "caution": "Some of these results are doubtful; see the notes after them.", "structure": {"cell": {"a": 13.925, "b": 3.877, "c": 6.117, "beta": 105.19}, "sites": [["Rh", "4i", 0.0905, 0, 0.4561], ["Rh", "4i", 0.183, 0, 0.9128], ["Rh", "4i", 0.362, 0, 0.8154], ["Rh", "4i", 0.4554, 0, 0.279], ["Pt", "4i", 0.2751, 0, 0.3616], ["Sn", "2a", 0, 0, 0]], "relaxed_in": "r²SCAN", "starting_structure": "a calculated one from the Alexandria database"}, "values": {"sites": {"Rh1": {"Vzz_1e21_V_per_m2": -1.38, "asymmetry": 0.76}, "Rh2": {"Vzz_1e21_V_per_m2": -0.87, "asymmetry": 0.09}, "Rh3": {"Vzz_1e21_V_per_m2": 1.68, "asymmetry": 0.24}, "Rh4": {"Vzz_1e21_V_per_m2": -0.83, "asymmetry": 0.44}, "Pt": {"Vzz_1e21_V_per_m2": -1.67, "asymmetry": 0.14, "Vzz_axis": "at 34° to its shortest bond (to Rh)"}, "Sn": {"Vzz_1e21_V_per_m2": 1.64, "asymmetry": 0.61}}}, "ground_state": {"method": "r²SCAN", "program": "dft", "energy_above_hull_meV_per_atom": 34, "magnetic_order": "none"}, "notes_on_the_results": {"notes": ["At Pt, a coarser mesh of k-points changes the gradient by 5%.", "By Löwdin's projections in the DFT code, Pt's d orbitals hold 8.86 electrons, and dxy + dx²−y² − (dxz + dyz)/2 − dz² is −0.01, with z along the axis of Vzz. These counts move charge from anions to cations, so they compare only between sites with like neighbours, and to about 0.03 electron. A positive imbalance makes Vzz more positive, but uneven p orbitals, which aren't counted, often outweigh it.", "The gradient at Pt is what is left of large parts that cancel.", "At Rh1, Rh2, Rh3, Rh4 and Sn, a coarser mesh of k-points may change the gradient by up to a quarter, or by 0.04 × 10²¹ V/m² where it is small."]}, "run_times": {"this_property": ["r²SCAN single point with electric field gradients (11 atoms, 1,280 k-points): 1.9 min on 16 vCPUs (Intel Xeon).", "r²SCAN single point with electric field gradients on a coarser k-mesh as a check (11 atoms, 600 k-points): 83 s on 4 vCPUs (Intel Xeon).", "r²SCAN single point (11 atoms, 600 k-points): 37 s on 16 vCPUs (Intel Xeon).", "Together these used 46 vCPU-minutes."]}}